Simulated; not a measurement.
{"material": "amorphous Al₈₄Ta₁₆ oxide", "family": "optical oxide films and glasses", "design": {"base": "Al", "second": "Ta", "second_percent": 16, "third": null, "third_percent": 0, "fourth": null, "fourth_percent": 0}, "nominal_atomic_percent": {"Al": 31.58, "O": 62.41, "Ta": 6.02}, "method": "One cell of this glass, which learned potentials quenched from the melt and DFT then relaxed. One cell's values scatter about the glass's. Springs kept the hot anions from pairing. So fast a quench leaves more disorder than a real glass has, and the composition may really crystallise or unmix. VASP then calculated the cells in r²SCAN+rVV10 at one k-point, without spin. A cell counts as relaxed if no force is over 0.15 eV/Å. A learned potential proposes how the ions follow a strain or a field, and directions in which it slides are pinned. That can leave one cell's modulus a fifth too high. The moduli are Voigt's averages, an upper bound. Neighbours are counted within 1.32 times the cation's usual distance to its three nearest anions, and their means are over the cations. The mean bond length averages each kind of bond's median. The formation energy is from the elements' crystals and molecules, whose runs had their own cutoff and k-meshes, with no correction. The electrons' responses are plain r²SCAN's. The spectrum is of independent electrons on a finer mesh, with the empty bands raised by HSE06's shift. Tauc's line is fitted where α is 30,000 to 200,000 per cm, and no gap is given where it ends well below the cells' lowest transitions. The index is at 633 nm, from ε∞ in a finite field, with that spectrum's dispersion.", "check_against_measurements": {"summary": "Against measurements on dense films and bulk glasses of oxides and oxynitrides, this method's mean error, and its root-mean-square error in a change, were: density 1% low and 5% (45 cases); Young's modulus 18% low and 21% (29 cases); index 1% high and 3% (34 cases); dielectric constant κ 3% low and 37% (76 cases); Tauc gap 13% low and 23% (31 cases, and 1 with no value). Over amorphous materials of all sorts, they were 1% high and 2% for 50 bond lengths, and 1% high and 13% for 53 coordination numbers. No formation energy or thermal conductivity was compared.", "properties": {"density": {"bar": "met", "least_change_taken_as_resolved": "12%"}, "Young's modulus": {"bar": "missed, with an error in a change of 21% (23% among films), against a bar of 11% and 64% for predicting no change", "least_change_taken_as_resolved": "26%"}, "refractive index": {"bar": "missed, with an error in a change of 4.1% among films, against a bar of 3.5% and 19% for predicting no change", "least_change_taken_as_resolved": "7%"}, "dielectric constant κ": {"bar": "missed, with an error in a change of 37% (45% among films), against a bar of 15% and 90% for predicting no change", "least_change_taken_as_resolved": "57%"}, "Tauc gap": {"bar": "missed, with an error in a change of 23%, against a bar of 9% and 39% for predicting no change", "least_change_taken_as_resolved": "26%"}, "mean bond length": {"bar": "missed, with an error in a change of 2.7% among films, against a bar of 2% and 22% for predicting no change", "least_change_taken_as_resolved": "4%"}, "mean coordination number": {"bar": "missed, with an error in a change of 13% (15% among films), against a bar of 10% and 69% for predicting no change", "least_change_taken_as_resolved": "17%"}}}, "atoms_in_the_cell": {"Al": 32, "O": 63, "Ta": 6}, "density_g_per_cm3": 4.458, "youngs_modulus_gpa": 151.383, "mean_coordination": 4.974, "mean_bond_length_angstrom": 1.851, "formation_energy_ev_per_atom": -3.184, "static_dielectric_constant": 12.1, "refractive_index": 1.793, "tauc_gap_ev": 5.16, "bulk_modulus_gpa": 112.502, "shear_modulus_gpa": 59.332, "electronic_dielectric_constant": 3.145, "hse06_gap_between_levels_at_gamma_ev": 4.484, "failures": [], "structure_from_the_learned_potential": {"cubic_cell_side_angstrom": 10.331, "positions_angstrom": {"Al": [[6.203, 8.189, 0.636], [10.007, 4.456, 1.938], [8.633, 2.108, 6.263], [1.129, 5.863, 9.983], [6.723, 2.199, 4.315], [1.554, 8.21, 3.063], [7.453, 9.822, 5.438], [4.868, 0.374, 9.158], [1.125, 3.07, 6.682], [4.943, 3.664, 2.952], [5.05, 9.231, 3.451], [8.047, 1.957, 1.898], [9.608, 8.247, 4.515], [2.753, 3.908, 1.273], [9.597, 1.549, 9.283], [7.637, 5.703, 0.025], [2.932, 10.053, 7.275], [1.926, 1.917, 9.395], [4.534, 6.036, 0.077], [3.685, 6.367, 3.056], [4.214, 3.33, 8.772], [9.92, 6.05, 7.401], [9.598, 7.482, 1.198], [6.557, 7.116, 4.34], [2.009, 7.386, 5.681], [7.788, 9.607, 2.421], [0.681, 8.482, 8.433], [5.225, 8.475, 6.68], [0.604, 0.092, 5.75], [0.458, 0.774, 1.839], [7.181, 2.697, 9.139], [3.136, 6.989, 7.95]], "O": [[1.23, 4.76, 1.111], [10.155, 7.794, 2.821], [7.823, 8.478, 3.944], [2.263, 6.779, 4.07], [3.994, 5.144, 1.604], [8.112, 8.359, 0.86], [9.161, 0.225, 1.932], [2.818, 6.107, 9.532], [0.614, 7.619, 0.008], [3.323, 8.358, 6.43], [3.732, 10.323, 3.383], [3.109, 0.986, 8.572], [1.326, 7.058, 7.358], [3.017, 3.123, 10.09], [7.316, 6.965, 9.066], [4.735, 9.934, 7.58], [1.273, 1.341, 3.305], [5.034, 7.437, 3.464], [9.268, 9.784, 5.399], [7.199, 9.09, 7.087], [0.652, 2.416, 8.329], [6.088, 9.277, 2.036], [6.094, 6.92, 6.025], [4.94, 7.165, 8.049], [3.928, 0.012, 0.388], [10.233, 4.901, 3.584], [1.078, 9.807, 7.334], [5.562, 4.199, 6.751], [8.393, 2.148, 7.986], [4.905, 2.546, 4.537], [4.485, 7.84, 0.253], [9.435, 7.762, 8.069], [5.739, 9.318, 5.067], [2.788, 7.543, 1.944], [9.346, 10.097, 9.074], [7.595, 5.786, 3.992], [7.26, 0.881, 3.21], [10.254, 5.307, 8.945], [3.045, 3.393, 7.42], [0.083, 4.498, 6.374], [9.534, 2.83, 2.049], [9.048, 5.754, 1.105], [9.768, 6.829, 5.529], [0.713, 1.356, 0.2], [2.487, 8.669, 8.938], [1.11, 8.847, 4.745], [7.207, 1.191, 5.753], [8.112, 5.514, 6.921], [3.402, 2.831, 2.489], [2.48, 0.689, 5.735], [4.979, 4.882, 9.118], [7.353, 4.422, 9.222], [8.087, 3.304, 5.031], [3.207, 5.854, 6.381], [8.082, 1.929, 0.098], [6.226, 6.327, 0.87], [5.512, 2.096, 9.044], [0.014, 1.792, 5.922], [2.33, 3.251, 5.117], [6.366, 9.564, 9.668], [6.58, 3.141, 2.594], [4.411, 4.989, 4.04], [1.508, 9.595, 1.776]], "Ta": [[9.028, 5.036, 4.94], [3.874, 4.233, 5.803], [2.853, 8.873, 0.482], [6.365, 5.732, 7.662], [7.967, 8.857, 8.75], [2.925, 1.542, 4.065]]}}, "structure_relaxed_by_dft": {"cubic_cell_side_angstrom": 10.327, "positions_angstrom": {"Al": [[6.2, 8.185, 0.632], [10.0, 4.453, 1.937], [8.628, 2.098, 6.249], [1.128, 5.859, 9.976], [6.717, 2.192, 4.309], [1.561, 8.226, 3.058], [7.449, 9.811, 5.444], [4.867, 0.38, 9.148], [1.123, 3.062, 6.668], [4.939, 3.663, 2.956], [5.046, 9.219, 3.45], [8.049, 1.946, 1.896], [9.612, 8.246, 4.509], [2.747, 3.911, 1.27], [9.602, 1.544, 9.275], [7.629, 5.695, 0.031], [2.929, 10.049, 7.273], [1.928, 1.928, 9.382], [4.524, 6.043, 0.082], [3.682, 6.368, 3.064], [4.224, 3.343, 8.772], [9.918, 6.041, 7.404], [9.594, 7.479, 1.2], [6.563, 7.106, 4.333], [1.987, 7.382, 5.682], [7.784, 9.601, 2.422], [0.661, 8.497, 8.443], [5.224, 8.473, 6.675], [0.607, 0.095, 5.744], [0.45, 0.794, 1.838], [7.187, 2.693, 9.132], [3.125, 6.999, 7.95]], "O": [[1.226, 4.766, 1.111], [10.158, 7.799, 2.819], [7.825, 8.467, 3.945], [2.257, 6.783, 4.069], [3.98, 5.155, 1.607], [8.109, 8.358, 0.848], [9.157, 0.223, 1.93], [2.815, 6.106, 9.527], [0.605, 7.605, 0.008], [3.313, 8.35, 6.432], [3.726, 10.311, 3.384], [3.102, 0.976, 8.576], [1.316, 7.062, 7.365], [3.02, 3.13, 10.083], [7.297, 6.962, 9.069], [4.737, 9.933, 7.569], [1.268, 1.338, 3.308], [5.041, 7.426, 3.465], [9.263, 9.774, 5.402], [7.195, 9.066, 7.086], [0.652, 2.407, 8.311], [6.087, 9.26, 2.04], [6.094, 6.907, 6.017], [4.933, 7.167, 8.036], [3.957, 0.032, 0.395], [10.243, 4.894, 3.582], [1.078, 9.798, 7.323], [5.56, 4.191, 6.766], [8.388, 2.125, 7.977], [4.896, 2.541, 4.533], [4.486, 7.845, 0.232], [9.421, 7.744, 8.073], [5.74, 9.302, 5.064], [2.814, 7.573, 1.954], [9.388, 10.075, 9.069], [7.601, 5.78, 3.982], [7.252, 0.875, 3.201], [10.244, 5.293, 8.949], [3.052, 3.385, 7.425], [0.089, 4.497, 6.377], [9.542, 2.818, 2.049], [9.037, 5.754, 1.116], [9.789, 6.828, 5.523], [0.715, 1.374, 0.197], [2.485, 8.672, 8.94], [1.111, 8.859, 4.738], [7.2, 1.184, 5.744], [8.117, 5.515, 6.909], [3.391, 2.84, 2.493], [2.484, 0.691, 5.738], [4.982, 4.893, 9.126], [7.356, 4.417, 9.219], [8.081, 3.299, 5.028], [3.198, 5.851, 6.391], [8.085, 1.919, 0.093], [6.219, 6.325, 0.872], [5.513, 2.103, 9.035], [0.012, 1.789, 5.903], [2.32, 3.247, 5.125], [6.362, 9.567, 9.659], [6.576, 3.136, 2.596], [4.396, 4.986, 4.043], [1.502, 9.603, 1.769]], "Ta": [[9.033, 5.034, 4.945], [3.872, 4.231, 5.812], [2.866, 8.898, 0.484], [6.359, 5.741, 7.663], [7.973, 8.855, 8.756], [2.926, 1.548, 4.064]]}}, "run_times": ["melt and quench on the learned potential PET-MAD-S 1.6 (with VASP's single points, to correct its pressure), 6 runs (101 atoms): 4,633 to 6,693 s each on 4 vCPUs (AMD EPYC).", "r²SCAN+rVV10 relaxation in VASP, 6 runs (101 atoms): 295 to 551 s each on 16 vCPUs (AMD EPYC).", "r²SCAN response to a field in VASP, 4 runs (101 atoms): 773 to 1,557 s each on 16 vCPUs (AMD EPYC, Intel Xeon).", "r²SCAN+rVV10 force constants in VASP, 4 runs (101 atoms): 485 to 791 s each on 16 vCPUs (AMD EPYC).", "r²SCAN+rVV10 elastic constants in VASP, 6 runs (101 atoms): 489 to 1,296 s each on 16 vCPUs (AMD EPYC, Intel Xeon).", "HSE06 levels in VASP, 4 runs (101 atoms): 134 to 227 s each on 16 vCPUs (AMD EPYC, Intel Xeon).", "r²SCAN optical spectrum in VASP, 4 runs (101 atoms): 430 to 636 s each on 16 vCPUs (AMD EPYC)."]}